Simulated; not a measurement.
{"formula": "MgSiP2", "space_group": "I-42d", "property": "relaxed structure and ground state", "method": {"name": "PBE0", "program": "dft", "in_general": "The crystal is relaxed with density functional theory in a plane-wave PAW code, using PBE0, a hybrid functional with a quarter of exact exchange, with spin. DFT starts from a learned potential's guess (PET-MAD or PET-OMat) where that lies near the starting structure, and from the starting structure too where the guess goes far. A few collinear magnetic orders are tried wherever a moment survives, and the relaxation keeps the starting symmetry unless such an order lowers it. All this is at 0 K, for perfectly ordered crystals, without zero-point energy, spin–orbit coupling, a Hubbard U or long-range dispersion forces. Here r²SCAN relaxes each crystal first and searches its magnetic orders. PBE0 then relaxes it again on a coarser k-mesh, and its energy is corrected to the usual mesh by the change that r²SCAN shows between the two. In HSE06, where we tested it, that leaves an error of about 2 meV per atom in an insulator, and up to 20 in a metal. Where both functionals give a crystal no moments and a gap of over 0.15 eV, and r²SCAN shows that the coarser mesh displaces its structure, that is corrected in the same way."}, "values": {"volume_Å3_per_atom": 20.77, "density_g_per_cm3": 2.29, "formation_energy_eV_per_atom": -0.509, "band_gap_eV": 2.66, "least_direct_gap_eV": 2.66, "magnetic_order": "none"}, "structure": {"cell": {"a": 5.715, "c": 10.173}, "sites": [["Mg", "4a", 0, 0, 0], ["Si", "4b", 0, 0, 0.5], ["P", "8d", 0.293, 0.25, 0.125]], "relaxed_in": "PBE0", "starting_structure": "a calculated one from the Open Quantum Materials Database", "before_relaxation": {"space_group": "I-42d", "cell": {"a": 5.737, "c": 10.253}, "sites": [["Mg", "4a", 0, 0, 0], ["Si", "4b", 0, 0, 0.5], ["P", "8d", 0.2911, 0.25, 0.125]]}}, "notes_on_the_results": {"notes": ["Relaxed MgSiP₂: space group I-42d, 8 atoms in the primitive cell, 20.77 Å³ per atom, 2.29 g/cm³", "Neighbours: Mg has 4 P at 2.54 Å [MgP₄ tetrahedron, angles 104 to 120°]. Si has 4 P at 2.25 Å [SiP₄ tetrahedron]. P has 2 Si at 2.25 Å (117° apart) and 2 Mg at 2.54 Å. The shortest Mg–Mg distance is 3.83 Å, Mg–Si 3.83 Å and Si–Si 3.83 Å.", "Formation energy: −0.509 eV per atom, from hcp Mg (space group P6_3/mmc), Si (space group Fd-3m) and black P (space group Cmce; measured enthalpies start from red P or else from white P, which lies higher).", "Magnetism: no moments.", "r²SCAN had relaxed the crystal to 20.86 Å³ per atom.", "Band gap (PBE0): 2.66 eV, direct, at Γ. On this structure r²SCAN's gap is 1.61 eV, and direct."]}, "run_times": {"this_calculation": ["r²SCAN single point, 4 runs (8 atoms): from 5 s to 11 s (both of those: 245 k-points) on 4 vCPUs, summing to 33 s.", "r²SCAN relaxation (8 atoms, 75 k-points, 4 steps): 11 s on 4 vCPUs (AMD EPYC).", "PBE0 relaxation (8 atoms, 32 k-points, 4 steps): 55 s on 16 vCPUs (Intel Xeon).", "r²SCAN single point with band energies, 2 runs (8 atoms, 75 k-points): 8 s (bands at 3 k-points) and 21 s (bands at 59 k-points) on 4 vCPUs (Intel Xeon).", "PBE0 single point with band energies (8 atoms, 75 k-points, bands at 4 k-points): 28 s on 16 vCPUs (AMD EPYC).", "Together these used 27 vCPU-minutes."]}}